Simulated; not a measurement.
{"formula": "Sn2Te3", "space_group": "R-3m", "property": "band gap", "method": {"name": "HSE06, without phonons or spin–orbit coupling, but for the values that name the coupling", "program": "dft", "known_error": "In our tests HSE06 closed several narrow gaps, of up to 0.3 eV, and an optical one of 0.75 eV. A zero can also be false where the real crystal has a lower symmetry."}, "notes": ["The calculation keeps the crystal's symmetry, so it could miss a gap that needs orbitals or charges to order, or atoms to pair."], "values": {"band_gap_eV": 0.0, "band_gap_with_spin_orbit_eV": 0.0}, "structure": {"cell": {"a": 4.245, "c": 30.452}, "sites": [["Sn", "6c", 0, 0, 0.3973], ["Te", "3a", 0, 0, 0], ["Te", "6c", 0, 0, 0.2149]], "relaxed_in": "r²SCAN+rVV10", "starting_structure": "a calculated one from the Alexandria database"}, "ground_state": {"method": "r²SCAN+rVV10", "program": "dft", "energy_above_hull_meV_per_atom": 0, "band_gap_eV": 0.0, "band_gap_with_spin_orbit_eV": 0.0, "magnetic_order": "none"}, "notes_on_the_results": {"notes": ["When HSE06 is made self-consistent with spin–orbit coupling, there is still no gap."]}, "run_times": {"this_property": ["HSE06 single point with band energies (5 atoms, 100 k-points, bands at 7 k-points): 52 s on 16 vCPUs (AMD EPYC).", "r²SCAN+SOC single point with band energies (5 atoms, 242 k-points, with a search for the band edges over many further k-points): 12 s on 16 vCPUs (Intel Xeon).", "HSE06+SOC single point with band energies (5 atoms, 100 k-points, bands at 3 k-points): 4.3 min on 16 vCPUs (Intel Xeon).", "r²SCAN single point, 2 runs (5 atoms): 5 s (64 k-points) and 12 s (722 k-points) on 4 vCPUs (AMD EPYC).", "r²SCAN single point with band energies (5 atoms, 392 k-points, bands at 180 k-points): 18 s on 4 vCPUs (AMD EPYC).", "Together these used 89 vCPU-minutes."]}}